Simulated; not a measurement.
{"material": "amorphous Ga₃₁In₂₉Sn₂₁Zn₁₉ oxide", "family": "amorphous oxide semiconductors", "design": {"base": "In", "second": "Ga", "second_percent": 31, "third": "Zn", "third_percent": 19, "fourth": "Sn", "fourth_percent": 21}, "nominal_atomic_percent": {"Ga": 12.35, "In": 11.55, "O": 60.16, "Sn": 8.37, "Zn": 7.57}, "method": "One cell of this glass, which learned potentials quenched from the melt and DFT then relaxed. One cell's values scatter about the glass's. Springs kept the hot anions from pairing. So fast a quench leaves more disorder than a real glass has, and the composition may really crystallise or unmix. VASP then calculated the cells in r²SCAN+rVV10 at one k-point, without spin. A cell counts as relaxed if no force is over 0.15 eV/Å. A learned potential proposes how the ions follow a strain or a field, and directions in which it slides are pinned. That can leave one cell's modulus a fifth too high. The moduli are Voigt's averages, an upper bound. Neighbours are counted within 1.32 times the cation's usual distance to its three nearest anions, and their means are over the cations. The mean bond length averages each kind of bond's median. The formation energy is from the elements' crystals and molecules, whose runs had their own cutoff and k-meshes, with no correction. The electrons' responses are plain r²SCAN's. ε∞ is from our DFT code, by perturbation theory on a 3×3×3 mesh, with the cells as VASP had relaxed them. The ions' part of κ is VASP's, with Born charges from a finite field at one k-point. The spectrum is VASP's, of independent electrons on a 3×3×3 mesh, with the empty bands raised by HSE06's shift. Tauc's line is fitted where α is 30,000 to 200,000 per cm, and no gap is given where it ends well below the cells' lowest transitions. The index is at 633 nm, from our DFT code's ε∞, with that spectrum's dispersion.", "check_against_measurements": {"summary": "Against measurements on dense films and bulk glasses of oxides and oxynitrides, this method's mean error, and its root-mean-square error in a change, were: density 1% low and 5% (45 cases); Young's modulus 18% low and 21% (29 cases); index 1% high and 3% (34 cases); dielectric constant κ 3% low and 37% (76 cases); Tauc gap 13% low and 23% (31 cases, and 1 with no value). Over amorphous materials of all sorts, they were 1% high and 2% for 50 bond lengths, and 1% high and 13% for 53 coordination numbers. No formation energy or thermal conductivity was compared. Those cases had ε∞ from VASP's finite field at one k-point, so the index and κ with our DFT code's ε∞ haven't been compared with measurements.", "properties": {"density": {"bar": "met", "least_change_taken_as_resolved": "12%"}, "Young's modulus": {"bar": "missed, with an error in a change of 21% (23% among films), against a bar of 11% and 64% for predicting no change", "least_change_taken_as_resolved": "26%"}, "refractive index": {"bar": "missed, with an error in a change of 4.1% among films, against a bar of 3.5% and 19% for predicting no change", "least_change_taken_as_resolved": "7%"}, "dielectric constant κ": {"bar": "missed, with an error in a change of 37% (45% among films), against a bar of 15% and 90% for predicting no change", "least_change_taken_as_resolved": "57%"}, "mean bond length": {"bar": "missed, with an error in a change of 2.7% among films, against a bar of 2% and 22% for predicting no change", "least_change_taken_as_resolved": "4%"}, "mean coordination number": {"bar": "missed, with an error in a change of 13% (15% among films), against a bar of 10% and 69% for predicting no change", "least_change_taken_as_resolved": "17%"}}}, "atoms_in_the_cell": {"Ga": 13, "In": 11, "O": 61, "Sn": 9, "Zn": 7}, "density_g_per_cm3": 6.043, "youngs_modulus_gpa": 103.416, "mean_coordination": 5.125, "mean_bond_length_angstrom": 2.033, "formation_energy_ev_per_atom": -1.813, "static_dielectric_constant": 12.89, "refractive_index": 2.059, "bulk_modulus_gpa": 100.826, "shear_modulus_gpa": 38.906, "electronic_dielectric_constant": 4.048, "hse06_gap_between_levels_at_gamma_ev": 2.416, "failures": [], "structure_from_the_learned_potential": {"cubic_cell_side_angstrom": 10.855, "positions_angstrom": {"Ga": [[1.222, 6.939, 10.122], [1.705, 5.643, 7.181], [4.791, 0.068, 5.519], [5.401, 3.073, 4.482], [7.162, 2.691, 7.438], [9.803, 5.569, 0.683], [3.153, 1.251, 2.971], [7.201, 9.768, 4.392], [3.938, 8.746, 3.797], [7.774, 6.793, 5.954], [5.053, 10.667, 1.032], [9.437, 2.57, 0.496], [5.745, 7.601, 8.236]], "In": [[3.282, 6.675, 1.713], [3.179, 9.443, 9.884], [7.17, 1.681, 2.223], [9.085, 7.492, 3.317], [6.36, 7.813, 1.155], [1.425, 9.742, 1.833], [8.788, 7.882, 9.073], [1.618, 0.248, 6.424], [3.745, 2.394, 0.239], [5.63, 10.696, 8.548], [9.232, 4.616, 8.175]], "O": [[7.262, 1.095, 8.293], [5.119, 3.637, 10.099], [1.337, 0.668, 3.109], [3.195, 4.995, 0.438], [6.928, 10.852, 1.022], [7.03, 3.194, 3.635], [1.788, 5.611, 2.73], [5.383, 9.882, 3.985], [9.33, 1.212, 1.727], [7.198, 4.142, 8.565], [7.004, 8.924, 8.462], [1.857, 9.689, 8.076], [5.021, 1.609, 1.781], [10.121, 6.944, 1.712], [10.604, 7.392, 4.626], [9.463, 10.716, 10.228], [4.282, 1.614, 4.475], [7.66, 3.092, 0.647], [2.93, 3.092, 8.88], [6.52, 10.518, 6.13], [4.352, 8.82, 8.165], [4.348, 0.49, 10.168], [9.832, 3.009, 9.628], [4.991, 8.997, 0.154], [3.543, 7.327, 5.103], [1.625, 4.999, 5.409], [3.505, 10.406, 2.158], [2.842, 2.937, 2.247], [6.664, 5.721, 1.307], [8.656, 5.672, 10.095], [1.527, 2.557, 0.081], [0.551, 1.081, 8.16], [4.879, 4.77, 4.138], [8.144, 0.449, 3.892], [8.903, 6.559, 7.396], [1.349, 7.359, 6.541], [8.629, 3.35, 6.544], [2.44, 6.377, 8.81], [2.223, 8.235, 3.108], [3.154, 9.968, 5.386], [4.891, 7.447, 2.664], [1.501, 10.432, 10.713], [10.22, 9.7, 2.448], [9.674, 9.474, 7.7], [3.697, 4.851, 7.207], [0.617, 5.326, 10.69], [8.249, 8.458, 5.257], [10.795, 8.09, 9.621], [2.339, 7.923, 0.331], [4.183, 0.805, 7.246], [5.504, 6.291, 9.554], [8.101, 8.301, 0.126], [8.001, 5.766, 4.38], [10.77, 10.548, 5.363], [10.24, 2.628, 4.219], [7.604, 8.797, 2.654], [6.064, 6.743, 6.631], [0.486, 4.391, 7.862], [2.078, 2.275, 6.096], [10.229, 3.931, 1.571], [5.637, 3.006, 6.363]], "Sn": [[1.435, 4.122, 1.405], [0.171, 10.151, 9.176], [0.877, 2.795, 9.062], [1.597, 6.775, 4.456], [10.201, 0.658, 3.652], [3.743, 2.757, 7.048], [3.874, 5.063, 9.355], [6.862, 4.626, 10.469], [8.738, 9.972, 1.058]], "Zn": [[0.85, 3.34, 5.072], [6.466, 5.283, 3.154], [10.347, 8.672, 6.039], [4.63, 5.842, 5.688], [8.654, 3.679, 4.661], [8.111, 10.459, 7.288], [2.938, 8.477, 6.793]]}}, "structure_relaxed_by_dft": {"cubic_cell_side_angstrom": 10.868, "positions_angstrom": {"Ga": [[1.221, 6.944, 10.148], [1.713, 5.656, 7.191], [4.798, 0.071, 5.535], [5.402, 3.088, 4.478], [7.176, 2.694, 7.44], [9.81, 5.569, 0.684], [3.152, 1.241, 2.981], [7.213, 9.783, 4.404], [3.932, 8.773, 3.789], [7.799, 6.8, 5.949], [5.052, 10.675, 1.035], [9.451, 2.558, 0.489], [5.756, 7.612, 8.24]], "In": [[3.294, 6.667, 1.725], [3.178, 9.444, 9.899], [7.171, 1.692, 2.221], [9.123, 7.534, 3.301], [6.371, 7.828, 1.158], [1.415, 9.732, 1.836], [8.803, 7.886, 9.088], [1.6, 0.245, 6.433], [3.744, 2.397, 0.235], [5.634, 10.711, 8.569], [9.245, 4.626, 8.179]], "O": [[7.27, 1.099, 8.319], [5.122, 3.637, 10.108], [1.329, 0.649, 3.113], [3.189, 4.992, 0.433], [6.933, 0.001, 1.022], [7.043, 3.212, 3.63], [1.79, 5.61, 2.735], [5.391, 9.901, 3.996], [9.338, 1.208, 1.739], [7.209, 4.15, 8.572], [7.021, 8.939, 8.48], [1.862, 9.703, 8.094], [5.013, 1.61, 1.788], [10.157, 6.965, 1.693], [10.603, 7.348, 4.641], [9.498, 10.76, 10.262], [4.276, 1.619, 4.489], [7.67, 3.105, 0.651], [2.927, 3.102, 8.889], [6.543, 10.546, 6.136], [4.358, 8.835, 8.17], [4.335, 0.493, 10.184], [9.833, 3.015, 9.624], [5.002, 9.002, 0.138], [3.543, 7.343, 5.108], [1.65, 5.002, 5.413], [3.506, 10.393, 2.174], [2.824, 2.925, 2.249], [6.655, 5.734, 1.292], [8.663, 5.688, 10.102], [1.512, 2.554, 0.079], [0.548, 1.082, 8.174], [4.884, 4.792, 4.117], [8.151, 0.458, 3.89], [8.932, 6.569, 7.401], [1.346, 7.382, 6.553], [8.652, 3.362, 6.541], [2.444, 6.389, 8.828], [2.204, 8.24, 3.118], [3.147, 9.988, 5.397], [4.894, 7.478, 2.659], [1.498, 10.429, 10.736], [10.221, 9.693, 2.462], [9.695, 9.482, 7.723], [3.706, 4.859, 7.217], [0.615, 5.314, 10.696], [8.278, 8.476, 5.266], [10.805, 8.105, 9.653], [2.357, 7.922, 0.345], [4.207, 0.817, 7.269], [5.504, 6.295, 9.564], [8.118, 8.319, 0.127], [8.037, 5.77, 4.366], [10.763, 10.546, 5.373], [10.258, 2.627, 4.22], [7.605, 8.806, 2.66], [6.079, 6.763, 6.622], [0.489, 4.4, 7.87], [2.075, 2.274, 6.114], [10.239, 3.927, 1.576], [5.643, 3.024, 6.365]], "Sn": [[1.432, 4.123, 1.41], [0.175, 10.164, 9.19], [0.871, 2.801, 9.069], [1.597, 6.779, 4.46], [10.211, 0.654, 3.661], [3.743, 2.76, 7.055], [3.876, 5.07, 9.366], [6.865, 4.631, 10.474], [8.746, 9.993, 1.06]], "Zn": [[0.846, 3.347, 5.094], [6.504, 5.273, 3.141], [10.366, 8.652, 6.063], [4.64, 5.857, 5.681], [8.679, 3.709, 4.649], [8.125, 10.465, 7.314], [2.947, 8.492, 6.802]]}}, "run_times": ["r²SCAN response to a field in our DFT code, 4 runs (100 to 101 atoms): 27 to 30 s each on one H100."]}